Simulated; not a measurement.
{"formula": "LiSrBiCl6", "space_group": "P-31c", "property": "relaxed structure and formation energy", "method": {"name": "r²SCAN+rVV10", "program": "dft"}, "notes": ["A learned potential took the relaxation's first steps, and DFT finished it. No distortion of lower symmetry was looked for, except any that an order of spins or orbitals brings, so the crystal may be unstable against one.", "The values with spin–orbit coupling rest on a further run, with no atom moved. All the others leave it out. In our tests on four compounds of Pb, formation energies lay 0.12 eV per atom below measured enthalpies on average without the coupling, and 0.03 below with it.", "The hull is built from a list of measured and predicted phases of these elements, in the same method. Most of those were relaxed by a learned potential and then loosely by DFT, which in a few left the potential's cell as it was.", "Without spin–orbit coupling, which lowers free atoms of Tl, Pb, Bi and Po, the cohesive energy is too high.", "The formation energy is relative to bcc Li, fcc Sr (ferromagnetic in r²SCAN+rVV10, unlike the real metal; the moments lower that metal by about 8 meV per Sr atom), rhombohedral Bi and Cl₂ molecules.", "Our list of phases has no other structure of this formula, so none was compared.", "Without spin–orbit coupling, the gap in r²SCAN+rVV10 of a compound of Pb, Bi or Po can be far wider than the real one, as it is in PbTe and Bi₂Te₃.", "With spin–orbit coupling a gap in r²SCAN+rVV10 is usually too narrow, so it needn't be nearer the real one than the gap without."], "values": {"formation_energy_eV_per_atom": -1.931, "energy_above_hull_meV_per_atom": 65, "cohesive_energy_eV_per_atom": 3.48, "band_gap_eV": 4.5, "gap_is_direct": false, "least_direct_gap_eV": 4.52, "density_g_per_cm3": 3.51, "volume_Å3_per_atom": 27.15, "magnetic_order": "none", "formation_energy_with_spin_orbit_eV_per_atom": -1.882, "band_gap_with_spin_orbit_eV": 3.29, "least_direct_gap_with_spin_orbit_eV": 3.32, "dimensions_of_bonding": 3, "is_polar": false, "nearest_neighbours_Å": {"Li–Cl": 2.66, "Bi–Cl": 2.72, "Sr–Cl": 2.88}, "neighbours": {"Li": "6 Cl at 2.66 Å [LiCl₆ octahedron, angles 84 to 96°]", "Sr": "6 Cl at 2.88 Å [SrCl₆ octahedron, angles 85 to 95°]", "Bi": "6 Cl at 2.72 Å [BiCl₆ octahedron, angles 85 to 92°]", "Cl": "1 Li at 2.66 Å, 1 Bi at 2.72 Å and 1 Sr at 2.88 Å"}, "lowest_mixture_of_other_formulas": [{"formula": "BiCl3", "space_group": "Cmc2_1", "share_of_atoms": 0.444, "formation_energy_eV_per_atom": -1.23, "structure_is_from": "our own calculations"}, {"formula": "SrCl2", "space_group": "Pnma", "share_of_atoms": 0.333, "formation_energy_eV_per_atom": -2.932, "structure_is_by_analogy": true}, {"formula": "LiCl", "space_group": "Fm-3m", "share_of_atoms": 0.222, "formation_energy_eV_per_atom": -2.126, "structure_is_from": "the Materials Project"}], "energy_above_that_mixture_meV_per_atom": 65}, "structure": {"cell": {"a": 6.992, "c": 11.545}, "sites": [["Li", "2b", 0, 0, 0], ["Sr", "2c", "1/3", "2/3", 0.25], ["Bi", "2d", "2/3", "1/3", 0.25], ["Cl", "12i", 0.0177, 0.3345, 0.6193]], "relaxed_in": "r²SCAN+rVV10", "before_relaxation": {"source": "a calculated one from the Alexandria database", "space_group": "P-31c", "cell": {"a": 7.108, "c": 11.913}, "sites": [["Li", "2b", 0, 0, 0], ["Sr", "2c", "1/3", "2/3", 0.25], ["Bi", "2d", "2/3", "1/3", 0.25], ["Cl", "12i", 0.0189, 0.3391, 0.6223]]}}, "notes_on_the_results": {"notes": ["Through its 6 Cl, Li shares corners with 6 Sr and 6 Bi. Through its 6 Cl, Sr shares edges with 3 Bi, and corners with 6 Li. Through its 6 Cl, Bi shares edges with 3 Sr, and corners with 6 Li.", "The SrCl₂ in the mixture lies 9 meV per atom below a measured form, which is in space group Fm-3m (COD 1541509).", "No moments survive from a start with parallel spins.", "The band gap is indirect, from A to a point near k = (0.67, −0.33, 0.49). The least direct gap lies at a point near k = (0, 0, 0.45). Here k is in the reciprocal axes of the conventional cell."], "on_the_method": {"known_error": "On compounds with a large volume per atom in our tests, it missed measured formation enthalpies by 0.06 eV per atom and volumes by 1.7% on average. Its competing phases and elements may have used any of our builds. Put on one zero, their energies agreed within 0.13 meV per atom in nine of ten, but about one magnetic run in fifty ended in another state."}}, "run_times": {"relaxation_and_ground_state": ["The learned potential PET-MAD, first guess at the structure, which DFT may not use (18 atoms): 17 s on 4 vCPUs (Intel Xeon).", "r²SCAN+rVV10 single point, 3 runs (18 atoms): from 13 s (18 k-points) to 32 s (32 k-points, spin-polarised) on 4 vCPUs (Intel Xeon), summing to 76 s.", "r²SCAN+rVV10 relaxation (18 atoms, 32 k-points, 5 steps): 15 s on 16 vCPUs (Intel Xeon).", "r²SCAN+rVV10 single point with band energies (18 atoms, 32 k-points, bands at 25 k-points): 9 s on 16 vCPUs (Intel Xeon).", "r²SCAN+rVV10 single point with band energies, 2 runs (18 atoms, 32 k-points): 21 s (bands at 6 k-points) and 24 s (bands at 10 k-points) on 4 vCPUs (Intel Xeon).", "r²SCAN+rVV10+SOC single point with band energies, 2 runs (18 atoms, 18 k-points): 18 s (bands at 8 k-points) and 21 s (with a search for the band edges over many further k-points) on 16 vCPUs (Intel Xeon).", "Together these used 26 vCPU-minutes."]}}